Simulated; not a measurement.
{"formula": "V2CTe2", "space_group": "P-3m1", "property": "band gap", "method": {"name": "HSE06, without phonons or spin–orbit coupling, but for the values that name the coupling", "program": "dft", "known_error": "In our tests HSE06 closed several narrow gaps, of up to 0.3 eV, and an optical one of 0.75 eV. A zero can also be false where the real crystal has a lower symmetry."}, "notes": ["The calculation keeps the crystal's symmetry, so it could miss a gap that needs orbitals or charges to order, or atoms to pair."], "structure": {"cell": {"a": 3.247, "c": 9.541}, "sites": [["V", "2d", "1/3", "2/3", 0.1037], ["C", "1a", 0, 0, 0], ["Te", "2d", "1/3", "2/3", 0.6919]], "relaxed_in": "r²SCAN+rVV10", "starting_structure": "a guess, made by putting other elements into a known structure and scaling its cell"}, "values": {"band_gap_eV": 0.0, "band_gap_with_spin_orbit_eV": 0.0}, "ground_state": {"method": "r²SCAN+rVV10", "program": "dft", "energy_above_hull_meV_per_atom": 150, "band_gap_eV": 0.0, "band_gap_with_spin_orbit_eV": 0.0, "magnetic_order": "none"}, "notes_on_the_results": {"notes": ["When HSE06 is made self-consistent with spin–orbit coupling, there is still no gap."]}, "run_times": {"this_property": ["HSE06 single point with band energies (5 atoms, 225 k-points, bands at 7 k-points): 17 s on 16 vCPUs (AMD EPYC).", "HSE06 single point (5 atoms, 225 k-points): 8 s on 16 vCPUs (AMD EPYC).", "r²SCAN+SOC single point with band energies (5 atoms, 400 k-points, with a search for the band edges over many further k-points): 6 s on 16 vCPUs (AMD EPYC).", "HSE06+SOC single point with band energies (5 atoms, 225 k-points, bands at 4 k-points): 1.9 min on 16 vCPUs (AMD EPYC).", "r²SCAN single point, 2 runs (5 atoms): 4 s (144 k-points) and 10 s (1,125 k-points) on 4 vCPUs (AMD EPYC).", "r²SCAN single point with band energies (5 atoms, 576 k-points, bands at 298 k-points): 15 s on 4 vCPUs (AMD EPYC).", "Together these used 41 vCPU-minutes."]}}